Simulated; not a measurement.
{"formula": "MgGa2Cl6", "space_group": "C2/c", "property": "relaxed structure and formation energy", "method": {"name": "r²SCAN+rVV10", "program": "dft", "known_error": "On layered crystals in our tests, it missed measured formation enthalpies by 0.08 eV per atom and volumes by 1.9% on average. Its competing phases and elements may have used any of our builds. Put on one zero, their energies agreed within 0.13 meV per atom in nine of ten, but about one magnetic run in fifty ended in another state."}, "notes": ["The hull is built from a list of measured and predicted phases of these elements, in the same method. Most of those were relaxed by a learned potential and then loosely by DFT, which in a few left the potential's cell as it was.", "A label such as Cl1 counts that element's sites, in the structure's order.", "The formation energy is relative to hcp Mg, α-Ga and Cl₂ molecules.", "Our list of phases has no other structure of this formula, so none was compared.", "The gap of a halide in r²SCAN+rVV10 is typically 25 to 35% too narrow, by our tests."], "caution": "Some of these results are doubtful; see the notes after them.", "values": {"formation_energy_eV_per_atom": -1.517, "energy_above_hull_meV_per_atom": 65, "cohesive_energy_eV_per_atom": 3.27, "band_gap_eV": 3.83, "gap_is_direct": false, "least_direct_gap_eV": 3.87, "density_g_per_cm3": 2.75, "volume_Å3_per_atom": 25.24, "magnetic_order": "none", "dimensions_of_bonding": 2, "is_polar": false, "nearest_neighbours_Å": {"Ga–Cl": 2.17, "Mg–Cl": 2.39}, "neighbours": {"Mg": "6 Cl (2 at 2.39, 2 at 2.41 and 2 at 2.97 Å) [MgCl₆ octahedron, uneven bonds, angles 82 to 103°]", "Ga": "3 Cl (1 at 2.17 and 2 at 2.30 Å) and 1 Ga at 2.40 Å [GaCl₃, with angles of 100, 103 and 107°]", "Cl1": "2 Mg at 2.39 and 2.41 Å (88° apart)", "Cl2": "2 Ga at 2.30 Å (101° apart)", "Cl3": "1 Ga at 2.17 Å and 1 Mg at 2.97 Å"}, "shortest_distances_of_other_pairs_Å": {"Mg–Mg": 3.35}, "lowest_mixture_of_other_formulas": [{"formula": "GaCl2", "space_group": "C2/m", "share_of_atoms": 0.667, "formation_energy_eV_per_atom": -1.258, "structure_is_by_analogy": true}, {"formula": "MgCl2", "space_group": "R-3m", "share_of_atoms": 0.333, "formation_energy_eV_per_atom": -2.229, "structure_is_from": "the Materials Project"}], "energy_above_that_mixture_meV_per_atom": 65}, "structure": {"cell": {"a": 13.791, "b": 10.616, "c": 6.32, "beta": 100.92}, "sites": [["Mg", "4e", 0, 0.0518, 0.25], ["Ga", "8f", 0.0879, 0.4234, 0.2609], ["Cl", "8f", 0.1031, 0.0898, 0.5931], ["Cl", "8f", 0.1731, 0.425, 0.6118], ["Cl", "8f", 0.1269, 0.2502, 0.1152]], "relaxed_in": "r²SCAN+rVV10", "before_relaxation": {"source": "a calculated one from the Alexandria database", "space_group": "C2/c", "cell": {"a": 14.855, "b": 13.438, "c": 6.416, "beta": 98.57}, "sites": [["Mg", "4e", 0, 0.002, 0.25], ["Ga", "8f", 0.0831, 0.4145, 0.2716], ["Cl", "8f", 0.0848, 0.0906, 0.5327], ["Cl", "8f", 0.1424, 0.4396, 0.6321], ["Cl", "8f", 0.1634, 0.2948, 0.1756]]}}, "notes_on_the_results": {"notes": ["DFT reaches this structure both by itself and after a learned potential has taken the relaxation's first steps. No distortion of lower symmetry was looked for, except any that an order of spins or orbitals brings, so the crystal may be unstable against one.", "The crystal's relaxation moved far from the starting structure.", "Through its 6 Cl, Mg shares edges with 2 Mg, and corners with 2 Ga. Through its 3 Cl, Ga shares corners with 1 Mg and 2 Ga (Ga–Cl–Ga 101°).", "The strongest bonds, judged by their lengths, form layers, and the shortest contact between those is Cl–Cl at 3.50 Å.", "The GaCl₂ in the mixture lies 30 meV per atom below a measured form, which is in space group Pnna (COD 2107309).", "No moments survive from a start with parallel spins.", "The band gap is indirect, from a point near k = (0.59, 0, −0.01) to the zone-boundary point k = (1, 0, 0). At their nearest, the two edges' k-points lie 0.19 Å⁻¹ apart. The least direct gap lies at a point near k = (0.67, 0, 0). Here k is in the reciprocal axes of the conventional cell."]}, "run_times": {"relaxation_and_ground_state": ["The learned potential PET-MAD, first guess at the structure, which DFT may not use (18 atoms): 18 s on 4 vCPUs (Intel Xeon).", "r²SCAN+rVV10 single point, 2 runs (18 atoms, spin-polarised): 12 s (30 k-points) and 17 s (16 k-points) on 16 vCPUs (Intel Xeon).", "r²SCAN+rVV10 relaxation, 4 runs (18 atoms): from 3 s (18 k-points, 2 steps) to 20 s (12 k-points, 10 steps) on 16 vCPUs, summing to 48 s.", "r²SCAN+rVV10 single point with band energies, 2 runs (18 atoms, 30 k-points): 5 s (bands at 33 k-points) and 25 s (bands at 77 k-points) on 16 vCPUs.", "Together these used 30 vCPU-minutes."]}}